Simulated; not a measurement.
{"formula": "HfCoSb", "space_group": "F-43m", "property": "the elastic constants, and the bulk, shear and Young's moduli", "method": {"name": "small strains, starting from the crystal as relaxed in LAK", "program": "VASP 6.6.1", "run_in": "LAK", "as_run": ["VASP strained the relaxed crystal, in LAK."], "in_general": "The cell is strained slightly along each independent direction, its atoms are relaxed, and the elastic constants are read from the stresses, in the ground state's own method and magnetic order. The moduli are Hill's means for a dense polycrystal at 0 K. They say how a perfect crystal gives at first, and nothing of when it yields or breaks. Our DFT code, VASP or ABINIT gives the forces and stresses, and our own scripts fit the constants to them. Outside our DFT code they also relax the atoms, and they correct VASP's stress for its cutoff."}, "notes": ["VASP strained the relaxed crystal, in LAK."], "values": {"bulk_modulus_in_GPa": 139, "shear_modulus_in_GPa": 89, "Young's_modulus_in_GPa": 220}, "structure": {"cell": {"a": 6.109}, "sites": [["Hf", "4a", 0, 0, 0], ["Co", "4c", 0.25, 0.25, 0.25], ["Sb", "4b", 0.5, 0.5, 0.5]], "relaxed_in": "LAK", "starting_structure": "a calculated one from the Open Quantum Materials Database"}, "notes_on_the_results": {"notes": ["Elastic constants in GPa (atoms relaxed under strains of about 1%): C₁₁ = 286, C₁₂ = 65.4, C₄₄ = 77.0.", "A polycrystal, by Hill's mean: bulk modulus 139 GPa, shear modulus 89.0 GPa, Young's modulus 220 GPa, Poisson's ratio 0.24."]}, "run_times": {"this_calculation": ["The learned potential PET-OMat, finite-difference Hessian to precondition DFT's relaxation, 2 runs (3 atoms): 9 to 10 s each on 4 vCPUs (AMD EPYC).", "VASP, LAK relaxation in a fixed cell for the elastic constants, 2 runs (3 atoms, 7×7×7 k-mesh, 3 steps): 5.3 to 6.2 min each on 4 vCPUs (Intel Xeon).", "Together these used 47 vCPU-minutes."]}}